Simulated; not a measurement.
{"formula": "Pb3GeO5", "space_group": "P2_1", "property": "point defect", "of": {"defect": "O vacancy", "site": ["O", "2a", 0.1248, 0.6936, 0.8933]}, "method": {"name": "HSE06 supercell at one k-point, with the atoms held where r²SCAN left them after a search in PBEsol, and corrected for its size", "program": "VASP 6.6.1, with our DFT code for the band gap and the permittivities, and pydefect 0.10.1 for the correction", "known_error": "Seven anion vacancies' levels were 0.5 eV from measured ones on average."}, "notes": ["The remaining notes are on the crystal's structure and ground state.", "The gap in r²SCAN is typically 20 to 30% too narrow, by our tests.", "With spin–orbit coupling a gap in r²SCAN is usually too narrow, so it needn't be nearer the real one than the gap without."], "caution": "Some of these results are doubtful; see the notes after them.", "values": {"host_band_gap_eV": 3.31, "stable_charges": [2, 1, 0, -2], "further_charges_may_be_stable": true, "transition_levels": [{"charges": "+2/+1", "above_valence_band_eV": 1.69, "below_conduction_band_eV": 1.61}, {"charges": "+1/0", "above_valence_band_eV": 1.73, "below_conduction_band_eV": 1.57}, {"charges": "0/-2", "above_valence_band_eV": 3.21, "below_conduction_band_eV": 0.1}]}, "structure": {"cell": {"a": 5.314, "b": 10.552, "c": 5.543, "beta": 93.17}, "sites": [["Pb", "2a", 0.0058, 0, 0.019], ["Pb", "2a", 0.0146, 0.7332, 0.4953], ["Pb", "2a", 0.476, 0.2487, 0.0526], ["Ge", "2a", 0.4758, 0.0082, 0.5536], ["O", "2a", 0.1248, 0.6936, 0.8933], ["O", "2a", 0.2, 0.5434, 0.4029], ["O", "2a", 0.3332, 0.0691, 0.8109], ["O", "2a", 0.3296, 0.0904, 0.3058], ["O", "2a", 0.4265, 0.8446, 0.5323]], "relaxed_in": "r²SCAN", "starting_structure": "a measured one from the Crystallography Open Database"}, "ground_state": {"method": "r²SCAN", "program": "our DFT code", "energy_above_hull_meV_per_atom": 0, "magnetic_order": "none"}, "notes_on_the_results": {"notes": ["Charges from +2 to −2 were calculated, in a supercell of 72 atoms whose images lie 11.1 Å apart. There, at one mean-value k-point, away from Γ, VASP relaxed 15 defect structures with PBEsol, and then, with r²SCAN, the best at each charge that the defect held. A relaxation stops, often at its first step in the second functional, once it is predicted to gain under 4 meV more in the first or 8 meV in the second, and that gain is counted. One that runs out of steps may have up to 50 meV left. The size correction (after Kumagai and Oba) uses a static permittivity of 12 to 28 by axis. Of three sites it is on the one that is lowest at a charge of +2, by 0.48 and 0.94 eV in PBEsol. Its other charges were started only there, and on another site its levels may differ. Of the five sites that O has, only three were calculated.", "VASP then ran HSE06 on five of the defect's structures and on the perfect cell, with the atoms held. Those are the states that were stable in r²SCAN or might become so, and the hybrid hasn't tested any other charge. The valence-band top is the perfect cell's highest level, moved by r²SCAN's step from its k-point to the true top, and the gap of 3.3 eV is HSE06's by our DFT code. These values leave out spin–orbit coupling, which narrows the ground state's gap by 0.17 eV.", "As the Fermi level rises through the gap, the defect's charge goes from +2 to +1, then 0, then −2. (+2/+1) lies 1.69 eV above the valence-band top and 1.61 eV below the conduction-band bottom. (+1/0) lies 1.73 eV above the valence-band top and 1.57 eV below the conduction-band bottom. (0/−2) lies 3.21 eV above the valence-band top and 0.10 eV below the conduction-band bottom. It takes more than one electron at once, but there the charge −1 lies 0.02 eV higher, so near that a negative U isn't shown.", "Counting from the valence-band top, the study from r²SCAN's energies, in the same gap, has (+2/+1) at 1.66 eV; (+1/0) at 1.75 eV; (0/−1) at 3.14 eV; (−1/−2) at 3.14 eV.", "At a charge of +2, its 3 nearest Pb (at first 2.20 to 2.29 Å away) move about 0.4 Å outwards. At a charge of +1, with one unpaired electron and 61% of the atoms' spin on two Pb, its 3 nearest Pb (at first 2.20 to 2.29 Å away) move by up to 0.3 Å outwards and 0.3 Å inwards. At a charge of 0, its 3 nearest Pb (at first 2.20 to 2.29 Å away) move by up to 0.3 Å inwards. At a charge of −2, its 3 nearest Pb (at first 2.20 to 2.29 Å away) move by up to 0.4 Å inwards.", "That near the conduction-band bottom, and at so high a charge, (0/−2) may not lie in the gap at all, given the error of the correction for the cell's size.", "The charge +1 is stable by only 0.02 eV, which is within this method's error, so it may not be stable at all. In such a compound of Pb, HSE06's gap may be too wide as well as too narrow, and the levels' depths err with it.", "The remaining notes are on the crystal's structure and ground state.", "Learned potentials relaxed some other structures of this formula and put them higher, and DFT didn't calculate them, so one may still be lower."]}, "run_times": {"this_property": ["Our DFT code, r²SCAN single point (18 atoms, 36 k-points): 20 s on 4 vCPUs (Intel Xeon 6975P-C).", "Our DFT code, HSE06 single point with band energies (18 atoms, 45 k-points, bands at 2 k-points): 2.7 min on 16 vCPUs (AMD EPYC).", "Our DFT code, r²SCAN single point with band energies (18 atoms, 64 k-points, bands at 4 k-points): 16 s on 4 vCPUs (AMD EPYC).", "Our DFT code, r²SCAN DFPT Γ-point phonons, permittivity and Born charges with their ground state (18 atoms, 48 k-points, further k-points of its own for the field's response): 83 s on 16 vCPUs (AMD EPYC).", "pydefect, finite-size charge corrections, 20 runs: 2 to 3 s each on 4 vCPUs (AMD EPYC), summing to 46 s.", "Its runs, timed or not, include those on the perfect crystal, and the semilocal search for the defect's structures."]}}